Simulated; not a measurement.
{"formula": "Nb5Pt4Cu", "space_group": "P4/mmm", "property": "electric field gradients and quadrupole couplings", "method": {"name": "r²SCAN", "program": "dft", "known_error": "These runs use's own PAW data, which differ from the ground state's."}, "notes": ["The gradients are for atoms at rest. Vzz is the tensor's principal value of largest size. A coupling is the size of eQVzz/h, for the isotope's tabulated quadrupole moment Q (Stone, IAEA, INDC(NDS)-0833, 2021). A site's number counts its element's sites in the structure's order.", "Spin–orbit coupling is left out, which can move the gradients at and beside Pt. In our tests it moved some heavy elements' by next to nothing, and Bi's in Bi₂Se₃ by over half."], "caution": "Some of these results are doubtful; see the notes after them.", "structure": {"cell": {"a": 2.797, "c": 20.323}, "sites": [["Nb", "1a", 0, 0, 0], ["Nb", "2g", 0, 0, 0.2029], ["Nb", "2g", 0, 0, 0.4057], ["Pt", "2h", 0.5, 0.5, 0.1014], ["Pt", "2h", 0.5, 0.5, 0.3034], ["Cu", "1d", 0.5, 0.5, 0.5]], "relaxed_in": "r²SCAN", "starting_structure": "a calculated one from the Alexandria database"}, "values": {"sites": {"Nb1": {"Vzz_1e21_V_per_m2": null}, "Nb2": {"Vzz_1e21_V_per_m2": 0.06, "asymmetry": 0.0, "isotope": "93Nb", "quadrupole_coupling_size_MHz": 0.5, "highest_NQR_line_MHz": 0.083}, "Nb3": {"Vzz_1e21_V_per_m2": 0.69, "asymmetry": 0.0, "isotope": "93Nb", "quadrupole_coupling_size_MHz": 5.32, "highest_NQR_line_MHz": 0.887}, "Pt1": {"Vzz_1e21_V_per_m2": -12.4, "asymmetry": 0.0, "Vzz_axis": "along c"}, "Pt2": {"Vzz_1e21_V_per_m2": -8.64, "asymmetry": 0.0, "Vzz_axis": "along c"}, "Cu": {"Vzz_1e21_V_per_m2": -2.25, "asymmetry": 0.0, "isotope": "63Cu", "quadrupole_coupling_size_MHz": 12.0, "highest_NQR_line_MHz": 5.98}}}, "ground_state": {"method": "r²SCAN", "program": "dft", "energy_above_hull_meV_per_atom": 44, "magnetic_order": "none"}, "notes_on_the_results": {"notes": ["In 10²¹ V/m², Vzz comes out as +0.15 (asymmetry 0.00) at Nb1. That isn't given as a value, since it changes much with the k-points.", "By Löwdin's projections in the DFT code, Pt1's d orbitals hold 8.82 electrons, and dxy + dx²−y² − (dxz + dyz)/2 − dz² is +0.01, with z along the axis of Vzz; Pt2's d orbitals hold 8.84 electrons, and dxy + dx²−y² − (dxz + dyz)/2 − dz² is +0.01, with z along the axis of Vzz. These counts move charge from anions to cations, so they compare only between sites with like neighbours, and to about 0.03 electron. A positive imbalance makes Vzz more positive, but uneven p orbitals, which aren't counted, often outweigh it.", "The gradient at Pt1 and Pt2 is what is left of large parts that cancel.", "At Nb2, Nb3 and Cu, a coarser mesh of k-points may change the gradient by up to a quarter, or by 0.04 × 10²¹ V/m² where it is small.", "We haven't compared a gradient at Pt1 and Pt2 with measurement, so the known error doesn't cover it."]}, "run_times": {"this_property": ["r²SCAN single point with electric field gradients (10 atoms, 2,646 k-points): 1.7 min on 4 vCPUs (Intel Xeon).", "r²SCAN single point with electric field gradients on a coarser k-mesh as a check (10 atoms, 1,156 k-points): 96 s on 4 vCPUs (Intel Xeon).", "r²SCAN single point (10 atoms, 676 k-points): 28 s on 4 vCPUs (AMD EPYC).", "Together these used 15 vCPU-minutes."]}}